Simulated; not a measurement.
{"formula": "C6H8B2O4", "space_group": "P-1", "property": "orbital make-up of the electronic states", "method": {"name": "r²SCAN+rVV10, with Löwdin's projections of the states", "program": "our DFT code", "known_error": "In our tests on 61 crystals, our DFT code and VASP agreed within 0.05 eV on a centre and 1 point on a share nine times in ten, but another choice of orbitals often changes a share by 10 to 60% of itself, and typically moves a centre by 0.1 eV, or by 0.3 for an early metal's d and 0.7 for a metal's p."}, "notes": ["Our DFT code projects the states on free atoms' orbitals, made orthogonal by Löwdin's method, and our own script averages over energy, so counts and shares are approximate.", "A shell's centre is the mean energy of the middle 80% of its filled states, over all its element's atoms, and its marks are the means around their 10% and 90% points. Its count includes its share of the bonds, so a formally empty shell has one too.", "What a shell has below the lowest energy that is counted, as in the 2s bands of N, O and F, is left out, so its count can be short.", "Energies are from the valence-band top, and states are counted down to −12 eV. A shell may have gaps between its marks, so its centre is a mean and needn't be a level. Weight in a distant band can pull a mark far out, and the centre too.", "The shares of the highest filled and the lowest empty state are means over any states that are degenerate with them. Those within 0.3 eV can differ, since a flatter band nearby can outweigh that state.", "The rest of the states lies in shells that aren't named, such as most elements' outer s, or in no orbital, as between the atoms.", "The remaining notes are on the crystal's structure and ground state.", "In a crystal of molecules, the gap in r²SCAN+rVV10 was typically 35 to 45% narrower than by G₀W₀ in our tests."], "values": {"filled_shells": {"C 2p": {"electrons_per_atom": 2.9, "centre_eV": -3.98, "lower_mark_eV": -8.9, "upper_mark_eV": -0.6}, "H 1s": {"electrons_per_atom": 0.5, "centre_eV": -6.15, "lower_mark_eV": -9.3, "upper_mark_eV": -2.4}, "B 2p": {"electrons_per_atom": 1.3, "centre_eV": -5.25, "lower_mark_eV": -8.7, "upper_mark_eV": -2.3}, "O 2p": {"electrons_per_atom": 4.9, "centre_eV": -4.67, "lower_mark_eV": -8.6, "upper_mark_eV": -2.2}}, "shares_within_0.3_eV_of_the_valence_band_top_percent": {"C 2p": 97, "O 2p": 2, "the rest": 1}, "shares_within_0.3_eV_of_the_conduction_band_bottom_percent": {"C 2p": 65, "B 2p": 21, "O 2p": 9, "the rest": 4}, "shares_of_the_highest_filled_state_percent": {"C 2p": 98, "O 2p": 1}, "shares_of_the_lowest_empty_state_percent": {"C 2p": 66, "B 2p": 21, "O 2p": 8, "the rest": 4}}, "structure": {"cell": {"a": 4.895, "b": 5.102, "c": 7.268, "alpha": 107.58, "beta": 96.41, "gamma": 89.89}, "sites": [["C", "2i", 0.0068, 0.1327, 0.3551], ["C", "2i", 0.2098, 0.0503, 0.652], ["C", "2i", 0.2164, 0.1803, 0.5102], ["H", "2i", 0.2351, 0.4953, 0.0784], ["H", "2i", 0.3767, 0.0925, 0.7699], ["H", "2i", 0.3871, 0.3209, 0.5203], ["H", "2i", 0.3921, 0.7142, 0.8751], ["B", "2i", 0.0156, 0.2796, 0.1963], ["O", "2i", 0.216, 0.6939, 0.922], ["O", "2i", 0.2594, 0.3826, 0.1675]], "relaxed_in": "r²SCAN+rVV10", "starting_structure": "a measured one from the Crystallography Open Database"}, "ground_state": {"method": "r²SCAN+rVV10", "program": "our DFT code", "energy_above_hull_meV_per_atom": 170, "magnetic_order": "none"}, "notes_on_the_results": {"notes": ["The remaining notes are on the crystal's structure and ground state.", "Its volume ends 8% smaller than in the measured structure from which it began. The calculation leaves out thermal and zero-point expansion."]}, "run_times": {"this_property": ["Our DFT code, r²SCAN+rVV10 single point with density of states (20 atoms, 100 k-points, 1,152-point k-mesh for the density of states): 24 s on 16 vCPUs (AMD EPYC)."]}}